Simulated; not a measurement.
{"series": "Exchange of Cl in MMe2Cl with H2O, in the gas", "what_changes": "the central atom, M", "about": "These values are gathered from the members' own records, and the series may have further members that aren't given here. A pair of members is compared in the methods that have both. The methods disagree on it if two put it in opposite orders, each by more than any stated margin, and it's otherwise too close to tell if one is within that margin. Signs are counted likewise. A percentage is null where the mean size is within the margin. Agreement between methods doesn't show that they're right.", "quantities": [{"quantity": "the reaction's enthalpy at 298 K, in kJ/mol", "methods_and_checks": ["Single points, in Gaussian bases, on PBE0-D3(BJ) structures, with shared vibrational and spin–orbit terms. CCSD(T) is in a triple-zeta basis, with MP2's correction to quadruple zeta. A member may never have been made. The check that follows covers only the members that are marked as within it. On 30 measured exchange enthalpies (nearly all the mean, per ligand, of replacing all of a centre's halides, methyls or hydrides with HF or water), ωB97M-V is off by a mean of 5 kJ/mol (11%), and passes the marks that were set beforehand."], "members": [{"member": "AlMe2Cl", "ωB97M-V": 29.1, "PBE0-D3(BJ)": 34.3, "r²SCAN-D4": 29.2, "ωB97M(2)": 28.4, "CCSD(T)": 27.2}, {"member": "GaMe2Cl", "ωB97M-V": 64.9, "PBE0-D3(BJ)": 69.1, "r²SCAN-D4": 64.0, "ωB97M(2)": 61.9, "CCSD(T)": 61.6}, {"member": "InMe2Cl", "ωB97M-V": 93.9, "PBE0-D3(BJ)": 98.2, "r²SCAN-D4": 93.0, "ωB97M(2)": 90.7, "CCSD(T)": 91.3}], "agreement": {"margin": 4.0, "all methods": {"on_each_member's_sign": {"agree": 3, "disagree": 0}, "on_each_pair's_order": {"agree": 3, "disagree": 0}}, "PBE0-D3(BJ) against ωB97M-V": {"on_each_member's_sign": {"agree": 3, "disagree": 0}, "on_each_pair's_order": {"agree": 3, "disagree": 0}, "mean_difference": 4.57, "mean_absolute_difference_as_percent_of_the_mean_size": 7.3, "mean_absolute_difference_in_changes_between_members_as_percent_of_their_mean_size": 1.5}, "r²SCAN-D4 against ωB97M-V": {"on_each_member's_sign": {"agree": 3, "disagree": 0}, "on_each_pair's_order": {"agree": 3, "disagree": 0}, "mean_difference": -0.567, "mean_absolute_difference_as_percent_of_the_mean_size": 1.0, "mean_absolute_difference_in_changes_between_members_as_percent_of_their_mean_size": 1.5}, "ωB97M(2) against ωB97M-V": {"on_each_member's_sign": {"agree": 3, "disagree": 0}, "on_each_pair's_order": {"agree": 3, "disagree": 0}, "mean_difference": -2.3, "mean_absolute_difference_as_percent_of_the_mean_size": 3.7, "mean_absolute_difference_in_changes_between_members_as_percent_of_their_mean_size": 3.9}, "CCSD(T) against ωB97M-V": {"on_each_member's_sign": {"agree": 3, "disagree": 0}, "on_each_pair's_order": {"agree": 3, "disagree": 0}, "mean_difference": -2.6, "mean_absolute_difference_as_percent_of_the_mean_size": 4.2, "mean_absolute_difference_in_changes_between_members_as_percent_of_their_mean_size": 2.2}}}]}